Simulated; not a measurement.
{"formula": "Pb6(BP4O16)(PO4)", "space_group": "P-4", "property": "relaxed structure and formation energy", "method": {"name": "r²SCAN", "program": "dft", "known_error": "On oxides and halides in our tests, it missed measured formation enthalpies by 0.07 eV per atom and volumes by 1% on average. Its competing phases and elements may have used any of our builds. Put on one zero, their energies agreed within 0.13 meV per atom in nine of ten, but about one magnetic run in fifty ended in another state."}, "notes": ["A learned potential took the relaxation's first steps, and DFT finished it. No distortion of lower symmetry was looked for, except any that an order of spins or orbitals brings, so the crystal may be unstable against one.", "The values with spin–orbit coupling rest on a further run, with no atom moved. All the others leave it out. In our tests on four compounds of Pb, formation energies lay 0.12 eV per atom below measured enthalpies on average without the coupling, and 0.03 below with it.", "The hull is built from a list of measured and predicted phases of these elements, in the same method. Most of those were relaxed by a learned potential and then loosely by DFT, which in a few left the potential's cell as it was.", "Without spin–orbit coupling, which lowers free atoms of Tl, Pb, Bi and Po, the cohesive energy is too high.", "A label such as Pb1 counts that element's sites, in the structure's order.", "The gap in r²SCAN is typically 20 to 30% too narrow, by our tests.", "With spin–orbit coupling a gap in r²SCAN is usually too narrow, so it needn't be nearer the real one than the gap without."], "caution": "Some of these results are doubtful; see the notes after them.", "values": {"formation_energy_eV_per_atom": -2.148, "energy_above_hull_meV_per_atom": 0, "cohesive_energy_eV_per_atom": 5.17, "band_gap_eV": 4.17, "gap_is_direct": false, "least_direct_gap_eV": 4.22, "density_g_per_cm3": 6.12, "volume_Å3_per_atom": 14.65, "magnetic_order": "none", "formation_energy_with_spin_orbit_eV_per_atom": -2.079, "band_gap_with_spin_orbit_eV": 3.84, "least_direct_gap_with_spin_orbit_eV": 3.89, "dimensions_of_bonding": 3, "is_polar": false, "nearest_neighbours_Å": {"B–O": 1.46, "P–O": 1.52, "Pb–O": 2.4}, "neighbours": {"Pb1": "6 O (2 at 2.50, 2 at 2.57 and 2 at 2.65 Å)", "Pb2": "7 O at 2.40 to 2.90 Å [1 more O at 3.03 Å]", "B": "4 O at 1.46 Å", "P1 and P2": "4 O at 1.52 to 1.59 Å", "O1, O3 and O5": "1 P at 1.52 to 1.55 Å and 2 Pb at 2.40 to 2.74 Å", "O2": "1 B at 1.46 Å, 1 P at 1.59 Å (B–O–P 135°) and 1 Pb at 2.79 Å", "O4": "1 P at 1.54 Å and 3 Pb (1 at 2.46, 1 at 2.74 and 1 at 2.90 Å)"}, "shortest_distances_of_other_pairs_Å": {"Pb–Pb": 3.92}, "lowest_mixture_of_other_formulas": [{"formula": "Pb3(PO4)2", "space_group": "C2/c", "share_of_atoms": 0.406, "formation_energy_eV_per_atom": -2.068, "structure_is_from": "the Materials Project"}, {"formula": "Pb2P2O7", "space_group": "P-1", "share_of_atoms": 0.344, "formation_energy_eV_per_atom": -2.141, "structure_is_from": "the Materials Project"}, {"formula": "PbBPO5", "space_group": "P3_121", "share_of_atoms": 0.25, "formation_energy_eV_per_atom": -2.285, "structure_is_from": "the Materials Project"}], "energy_above_that_mixture_meV_per_atom": 0}, "structure": {"cell": {"a": 6.992, "c": 9.591}, "sites": [["Pb", "2g", 0, 0.5, 0.4698], ["Pb", "4h", 0.2711, 0.3382, 0.8218], ["B", "1a", 0, 0, 0], ["P", "1d", 0.5, 0.5, 0.5], ["P", "4h", 0.1974, 0.2212, 0.1988], ["O", "4h", 0.007, 0.2777, 0.2653], ["O", "4h", 0.0621, 0.8369, 0.917], ["O", "4h", 0.1283, 0.6629, 0.7006], ["O", "4h", 0.2954, 0.3885, 0.1217], ["O", "4h", 0.3452, 0.5973, 0.4092]], "relaxed_in": "r²SCAN", "before_relaxation": {"source": "a guess, made by putting other elements into another crystal's structure, and relaxing or resizing it with learned potentials", "space_group": "P-4", "cell": {"a": 6.978, "c": 9.662}, "sites": [["Pb", "2g", 0, 0.5, 0.4699], ["Pb", "4h", 0.2697, 0.3394, 0.8207], ["B", "1a", 0, 0, 0], ["P", "1d", 0.5, 0.5, 0.5], ["P", "4h", 0.1963, 0.2222, 0.199], ["O", "4h", 0.006, 0.2803, 0.265], ["O", "4h", 0.0645, 0.8378, 0.9172], ["O", "4h", 0.1268, 0.6656, 0.7007], ["O", "4h", 0.2965, 0.3898, 0.1237], ["O", "4h", 0.3465, 0.601, 0.4101]]}}, "notes_on_the_results": {"notes": ["Through its 6 O, Pb1 shares edges with 2 Pb, and corners with 2 Pb (Pb–O–Pb 97°) and 6 P. Through its 7 O, Pb2 shares edges with 4 Pb and 1 P, and corners with 1 Pb, 1 B and 5 P. Through its 4 O, B shares corners with 4 Pb and 4 P. Through its 4 O, P1 shares corners with 8 Pb. Through its 4 O, P2 shares an edge with 1 Pb, and corners with 6 Pb and 1 B.", "The formation energy is relative to fcc Pb, α-rhombohedral B, black P (measured enthalpies usually start from red P or else from white P, which lies higher) and O₂ molecules.", "Learned potentials relaxed some other structures of this formula and put them higher, and DFT didn't calculate them, so one may still be lower.", "The relaxed crystal is itself among the listed phases, one built by analogy with a form of Pb₆BAs₅O₂₀.", "No moments survive from a start with parallel spins.", "The band gap is indirect, from M to a point near k = (0.5, 0.5, 0.33). At their nearest, the two edges' k-points lie 0.22 Å⁻¹ apart. The least direct gap lies at M. Here k is in the reciprocal axes of the conventional cell."]}, "run_times": {"relaxation_and_ground_state": ["The learned potential PET-MAD, first guess at the structure, which DFT may not use (32 atoms): 27 s on 4 vCPUs (Intel Xeon).", "r²SCAN single point, 2 runs (32 atoms): 13 s (36 k-points, spin-polarised) and 17 s (96 k-points) on 16 vCPUs (Intel Xeon).", "r²SCAN single point (32 atoms, 18 k-points): 11 s on 4 vCPUs (Intel Xeon).", "r²SCAN relaxation (32 atoms, 36 k-points, 5 steps): 17 s on 16 vCPUs (Intel Xeon).", "r²SCAN single point with band energies, 2 runs (32 atoms, 36 k-points): 16 s (bands at 28 k-points) and 25 s (bands at 37 k-points) on 16 vCPUs (Intel Xeon).", "r²SCAN+SOC single point with band energies, 2 runs (32 atoms, 18 k-points): 26 s (with a search for the band edges over many further k-points) and 27 s (bands at 11 k-points) on 16 vCPUs (Intel Xeon).", "Together these used 40 vCPU-minutes."]}}